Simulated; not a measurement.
{"formula": "TaMoO4", "space_group": "I4_1md", "property": "electric field gradients and quadrupole couplings", "method": {"name": "r²SCAN+U (U = 2.7 eV on Mo)", "program": "dft", "known_error": "In our tests on 74 crystals, none a known magnet or with a U, 83 quadrupole couplings lay typically 10% from the measured ones, but small ones can be far off, and in four salts with nearly degenerate d orbitals Fe's Mössbauer splittings were mostly 1.6 to 3 times too large."}, "notes": ["The gradients are for atoms at rest. Vzz is the tensor's principal value of largest size. A coupling is the size of eQVzz/h, for the isotope's tabulated quadrupole moment Q (Stone, IAEA, INDC(NDS)-0833, 2021). A site's number counts its element's sites in the structure's order.", "Spin–orbit coupling is left out, which can move the gradients at and beside Ta. In our tests it moved some heavy elements' by next to nothing, and Bi's in Bi₂Se₃ by over half.", "The gradients are those of the magnetic state, whose order, uneven filling of the orbitals or slight distortion can give a site a gradient or an asymmetry that the structure's symmetry forbids. Where it makes a site's atoms differ, the largest is given. An NQR line leaves out the hyperfine field of that order, which would split it.", "The remaining notes are on the crystal's structure and ground state.", "The gap in r²SCAN+U may be too narrow, but a U on Mo or W can also open a gap in a crystal that is really a metal.", "r²SCAN+U can choose the wrong magnetic order, or give one to a crystal that really has none.", "A U can give moments to a compound with one d electron that really has none, as it does the metal SrVO₃, and VO₂, whose ions really pair."], "caution": "Some of these results are doubtful; see the notes after them.", "structure": {"cell": {"a": 6.888, "c": 5.902}, "sites": [["Ta", "4a", 0, 0, 0], ["Mo", "4a", 0, 0, 0.4732], ["O", "8b", 0, 0.2853, 0.47], ["O", "8b", 0, 0.2933, 0.9969]], "relaxed_in": "r²SCAN+U (U = 2.7 eV on Mo)", "starting_structure": "a guess, made by putting other elements into another crystal's structure, and relaxing or resizing it with learned potentials"}, "values": {"sites": {"Ta": {"Vzz_1e21_V_per_m2": -15.9, "asymmetry": 0.01, "isotope": "181Ta", "quadrupole_coupling_size_MHz": 1220, "highest_NQR_line_MHz": 261}, "Mo": {"Vzz_1e21_V_per_m2": -13.2, "asymmetry": 0.36, "isotope": "95Mo", "quadrupole_coupling_size_MHz": 7.05, "highest_NQR_line_MHz": 2.06}, "O1": {"Vzz_1e21_V_per_m2": 3.02, "asymmetry": 0.27, "Vzz_axis": "towards a neighbouring Mo", "isotope": "17O", "quadrupole_coupling_size_MHz": 1.87, "highest_NQR_line_MHz": 0.553}, "O2": {"Vzz_1e21_V_per_m2": -2.93, "asymmetry": 0.94, "Vzz_axis": "at right angles to c", "isotope": "17O", "quadrupole_coupling_size_MHz": 1.82, "highest_NQR_line_MHz": 0.485}}}, "ground_state": {"method": "r²SCAN+U", "program": "dft", "energy_above_hull_meV_per_atom": 205, "magnetic_order": "ferromagnetic"}, "notes_on_the_results": {"notes": ["By Löwdin's projections, O1's p orbital along the axis of Vzz holds 1.60 electrons, and the two across it 1.67 each on average; O2's p orbital along the axis of Vzz holds 1.71 electrons, and the two across it 1.64 each on average. These counts move charge from anions to cations, so they compare only between sites with like neighbours, and to about 0.03 electron. In our tests an imbalance of under 0.2 electron followed the gradient poorly.", "Where the asymmetry is near 1, Vzz's sign and axis say little.", "The remaining notes are on the crystal's structure and ground state.", "The crystal lies 205 meV per atom above another structure of this formula, one from our own calculations in space group P-42_1m.", "The gap depends on the magnetic order: on the k-points of the final runs in r²SCAN+U, an order with opposed spins at +5.3 meV per Mo has a gap about 0.4 eV wider than the given order's.", "The electrons with a U may settle in several states, and this is the lowest that a search found in this cell."]}, "run_times": {"this_property": ["r²SCAN+U single point with electric field gradients (12 atoms, 256 k-points, spin-polarised): 37 s on 4 vCPUs (AMD EPYC).", "r²SCAN+U single point (12 atoms, 256 k-points, spin-polarised): 37 s on 4 vCPUs (AMD EPYC).", "Together these used 4.9 vCPU-minutes."]}}